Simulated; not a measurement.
{"formula": "Ag2TiSiO5", "space_group": "P4/nmm", "property": "orbital make-up of the electronic states", "method": {"name": "r²SCAN, with Löwdin's projections of the states", "program": "our DFT code", "known_error": "In our tests on 61 crystals, our DFT code and VASP agreed within 0.05 eV on a centre and 1 point on a share nine times in ten, but another choice of orbitals often changes a share by 10 to 60% of itself, and typically moves a centre by 0.1 eV, or by 0.3 for an early metal's d and 0.7 for a metal's p."}, "notes": ["Our DFT code projects the states on free atoms' orbitals, made orthogonal by Löwdin's method, and our own script averages over energy, so counts and shares are approximate.", "A shell's centre is the mean energy of the middle 80% of its filled states, over all its element's atoms, and its marks are the means around their 10% and 90% points. Its count includes its share of the bonds, so a formally empty shell has one too.", "What a shell has below the lowest energy that is counted, as in the 2s bands of N, O and F, is left out, so its count can be short.", "Energies are from the valence-band top, and states are counted down to −12 eV. A shell may have gaps between its marks, so its centre is a mean and needn't be a level. Weight in a distant band can pull a mark far out, and the centre too.", "The shares of the highest filled and the lowest empty state are means over any states that are degenerate with them. Those within 0.3 eV can differ, since a flatter band nearby can outweigh that state.", "The remaining notes are on the crystal's structure and ground state.", "r²SCAN puts Cu's and Ag's filled d levels too high, so such a compound's gap is typically 0.8 to 1.5 eV too narrow, and can close."], "caution": "Some of these results are doubtful; see the notes after them.", "values": {"filled_shells": {"Ag 4d": {"electrons_per_atom": 9.9, "centre_eV": -1.96, "lower_mark_eV": -3.7, "upper_mark_eV": -0.8}, "Ti 3d": {"electrons_per_atom": 2.0, "centre_eV": -4.16, "lower_mark_eV": -6.2, "upper_mark_eV": -1.5}, "Si 3p": {"electrons_per_atom": 0.9, "centre_eV": -5.53, "lower_mark_eV": -6.3, "upper_mark_eV": -2.7}, "O 2p": {"electrons_per_atom": 5.0, "centre_eV": -3.9, "lower_mark_eV": -6.4, "upper_mark_eV": -1.4}}, "shares_within_0.3_eV_of_the_valence_band_top_percent": {"O 2p": 50, "Ag 4d": 47, "Ti 3d": 1, "the rest": 2}, "shares_within_0.3_eV_of_the_conduction_band_bottom_percent": {"O 2p": 8, "Ag 4d": 3, "Ti 3d": 3, "the rest": 86}, "shares_of_the_highest_filled_state_percent": {"O 2p": 60, "Ag 4d": 40}, "shares_of_the_lowest_empty_state_percent": {"O 2p": 7, "Ag 4d": 3, "Ti 3d": 1, "the rest": 89}}, "structure": {"origin_choice": 2, "cell": {"a": 6.473, "c": 5.462}, "sites": [["Ag", "4d", 0, 0, 0], ["Ti", "2c", 0.25, 0.25, 0.437], ["Si", "2b", 0.75, 0.25, 0.5], ["O", "2c", 0.25, 0.25, 0.7475], ["O", "8i", 0.25, 0.5427, 0.3303]], "relaxed_in": "r²SCAN", "starting_structure": "a calculated one from the Alexandria database"}, "ground_state": {"method": "r²SCAN", "program": "our DFT code", "energy_above_hull_meV_per_atom": 37, "magnetic_order": "none"}, "notes_on_the_results": {"notes": ["The rest of the states lies in shells that aren't named, such as most elements' outer s, or in no orbital, as between the atoms. At the conduction-band bottom it is so large that the named shells are a poor description. Most metals' empty p shells aren't projected on, so their neighbours' counts and shares take in part of that weight."]}, "run_times": {"this_property": ["Our DFT code, r²SCAN single point with density of states (18 atoms, 80 k-points, 810-point k-mesh for the density of states): 15 s on 16 vCPUs (AMD EPYC)."]}}